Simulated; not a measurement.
{"series": "Loss of Me from AlMeₙ as a radical, in the gas", "what_changes": "the number of ligands, n", "about": "These values are gathered from the members' own records, and the series may have further members that aren't given here. A pair of members is compared in the methods that have both. The methods disagree on it if two put it in opposite orders, each by more than any stated margin, and it's otherwise too close to tell if one is within that margin. Signs are counted likewise. A percentage is null where the mean size is within the margin. Agreement between methods doesn't show that they're right.", "quantities": [{"quantity": "the reaction's enthalpy at 298 K, in kJ/mol", "methods_and_checks": ["Single points, in Gaussian bases, on PBE0-D3(BJ) structures, with shared vibrational and spin–orbit terms. CCSD(T) is in a triple-zeta basis, with MP2's correction to quadruple zeta. A member may never have been made. The check that follows covers only the members that are marked as within it. On 36 measured main-group bond enthalpies (nearly all to H, halogens or alkyls, and none of them to Ga or In), ωB97M-V is off by a mean of 10 kJ/mol (3.1%), and passes the marks that were set beforehand."], "members": [{"member": "AlMe3", "ωB97M-V": 356.5, "PBE0-D3(BJ)": 332.0, "r²SCAN-D4": 319.8, "ωB97M(2)": 351.7, "CCSD(T)": 344.5}, {"member": "AlMe2", "ωB97M-V": 176.3, "PBE0-D3(BJ)": 196.9, "r²SCAN-D4": 199.2, "ωB97M(2)": 181.9, "CCSD(T)": 177.5}, {"member": "AlMe", "ωB97M-V": 308.2, "PBE0-D3(BJ)": 290.9, "r²SCAN-D4": 278.1, "ωB97M(2)": 304.6, "CCSD(T)": 295.3}], "agreement": {"margin": 4.0, "all methods": {"on_each_member's_sign": {"agree": 3, "disagree": 0}, "on_each_pair's_order": {"agree": 3, "disagree": 0}}, "PBE0-D3(BJ) against ωB97M-V": {"on_each_member's_sign": {"agree": 3, "disagree": 0}, "on_each_pair's_order": {"agree": 3, "disagree": 0}, "mean_difference": -7.07, "mean_absolute_difference_as_percent_of_the_mean_size": 7.4, "mean_absolute_difference_in_changes_between_members_as_percent_of_their_mean_size": 25.0}, "r²SCAN-D4 against ωB97M-V": {"on_each_member's_sign": {"agree": 3, "disagree": 0}, "on_each_pair's_order": {"agree": 3, "disagree": 0}, "mean_difference": -14.6, "mean_absolute_difference_as_percent_of_the_mean_size": 10.7, "mean_absolute_difference_in_changes_between_members_as_percent_of_their_mean_size": 33.1}, "ωB97M(2) against ωB97M-V": {"on_each_member's_sign": {"agree": 3, "disagree": 0}, "on_each_pair's_order": {"agree": 3, "disagree": 0}, "mean_difference": -0.933, "mean_absolute_difference_as_percent_of_the_mean_size": 1.7, "mean_absolute_difference_in_changes_between_members_as_percent_of_their_mean_size": 5.8}, "CCSD(T) against ωB97M-V": {"on_each_member's_sign": {"agree": 3, "disagree": 0}, "on_each_pair's_order": {"agree": 3, "disagree": 0}, "mean_difference": -7.9, "mean_absolute_difference_as_percent_of_the_mean_size": 3.1, "mean_absolute_difference_in_changes_between_members_as_percent_of_their_mean_size": 7.8}}}, {"quantity": "the length of the bond that breaks, in Å", "methods_and_checks": ["Relaxed in PBE0-D3(BJ), in the DFT code. On 33 measured gas-phase bond lengths, PBE0-D3(BJ) is off by a mean of 0.009 Å (0.5%), and passes the marks that were set beforehand."], "members": [{"member": "AlMe3", "PBE0-D3(BJ)": 1.958}, {"member": "AlMe2", "PBE0-D3(BJ)": 1.969}, {"member": "AlMe", "PBE0-D3(BJ)": 1.987}]}]}